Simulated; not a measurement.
{"formula": "Rb2CoAuO4", "space_group": "Amm2", "property": "electric field gradients and quadrupole couplings", "method": {"name": "r²SCAN+U (U = 2.3 eV on Co)", "program": "dft", "known_error": "These runs use the DFT code's usual PAW data, as the ground state did."}, "notes": ["The gradients are for atoms at rest. Vzz is the tensor's principal value of largest size. A coupling is the size of eQVzz/h, for the isotope's tabulated quadrupole moment Q (Stone, IAEA, INDC(NDS)-0833, 2021). A site's number counts its element's sites in the structure's order.", "Spin–orbit coupling is left out, which can move the gradients at and beside Au. In our tests it moved some heavy elements' by next to nothing, and Bi's in Bi₂Se₃ by over half.", "The gradients are those of the magnetic state, whose order, uneven filling of the orbitals or slight distortion can give a site a gradient or an asymmetry that the structure's symmetry forbids. Where it makes a site's atoms differ, the largest is given. An NQR line leaves out the hyperfine field of that order, which would split it.", "The remaining notes are on the crystal's structure and ground state.", "In our tests on oxides, the gap in r²SCAN with a U missed measured ones by 0.5 eV on average, and was about as often too wide as too narrow.", "r²SCAN+U can choose the wrong magnetic order, or give one to a crystal that really has none."], "caution": "Some of these results are doubtful; see the notes after them.", "values": {"sites": {"Rb1": {"Vzz_1e21_V_per_m2": 3.86, "asymmetry": 0.05, "isotope": "87Rb", "quadrupole_coupling_size_MHz": 12.5, "highest_NQR_line_MHz": 6.23}, "Rb2": {"Vzz_1e21_V_per_m2": -1.77, "asymmetry": 0.1, "isotope": "87Rb", "quadrupole_coupling_size_MHz": 5.71, "highest_NQR_line_MHz": 2.86}, "Co": {"Vzz_1e21_V_per_m2": 13.9, "asymmetry": 0.11, "isotope": "59Co", "quadrupole_coupling_size_MHz": 141, "highest_NQR_line_MHz": 30.1}, "Au": {"Vzz_1e21_V_per_m2": -21.1, "asymmetry": 0.84, "Vzz_axis": "along a", "isotope": "197Au", "quadrupole_coupling_size_MHz": 279, "highest_NQR_line_MHz": 155}, "O1": {"Vzz_1e21_V_per_m2": 8.2, "asymmetry": 0.88, "isotope": "17O", "quadrupole_coupling_size_MHz": 5.08, "highest_NQR_line_MHz": 1.37}, "O2": {"Vzz_1e21_V_per_m2": 8.46, "asymmetry": 0.79, "isotope": "17O", "quadrupole_coupling_size_MHz": 5.24, "highest_NQR_line_MHz": 1.43}}}, "structure": {"cell": {"a": 5.769, "b": 4.718, "c": 12.159}, "sites": [["Rb", "2a", 0, 0, 0], ["Rb", "2b", 0.5, 0, 0.3963], ["Co", "2a", 0, 0, 0.6992], ["Au", "2b", 0.5, 0, 0.6947], ["O", "4c", 0.2264, 0, 0.5934], ["O", "4c", 0.2352, 0, 0.8008]], "relaxed_in": "r²SCAN+U (U = 2.3 eV on Co)", "starting_structure": "a calculated one from the Open Quantum Materials Database"}, "ground_state": {"method": "r²SCAN+U", "program": "dft", "energy_above_hull_meV_per_atom": 0, "magnetic_order": "antiferromagnetic"}, "notes_on_the_results": {"notes": ["By Löwdin's projections in the DFT code, Au's d orbitals hold 9.00 electrons, and dxy + dx²−y² − (dxz + dyz)/2 − dz² is +0.41, with z along the axis of Vzz. These counts move charge from anions to cations, so they compare only between sites with like neighbours, and to about 0.03 electron. A positive imbalance makes Vzz more positive, but uneven p orbitals, which aren't counted, often outweigh it.", "The gradient at Au is less sure than the known error says. Those of linear gold(I) were 11 to 38% too small, and those of square-planar gold(III) up to 1.9 mm/s off, most of all where the measured one is near zero.", "Where the asymmetry is near 1, Vzz's sign and axis say little.", "The remaining notes are on the crystal's structure and ground state.", "The electrons with a U may settle in several states, and this is the lowest that a search found in this cell."]}, "run_times": {"this_property": ["r²SCAN+U single point with electric field gradients (16 atoms, 150 k-points, spin-polarised): 5.8 min on 4 vCPUs (Intel Xeon).", "r²SCAN+U single point (16 atoms, 150 k-points, spin-polarised): 20 s on 16 vCPUs (AMD EPYC).", "Together these used 29 vCPU-minutes."]}}